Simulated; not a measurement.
{"formula": "Fr4PuO5", "space_group": "I4", "property": "orbital make-up of the electronic states", "method": {"name": "r²SCAN+U (U = 1 eV on Pu), with Löwdin's projections of the states", "program": "dft", "known_error": "We haven't tested it with a U on an f shell, and without a U another choice of orbitals often changes a share by 10 to 60% of itself, and typically moves a centre by 0.1 eV, or by 0.3 for an early metal's d and 0.7 for a metal's p."}, "notes": ["The DFT code projects the states on free atoms' orbitals, made orthogonal by Löwdin's method, and our own script averages over energy, so counts and shares are approximate.", "A shell's centre is the mean energy of the middle 80% of its filled states, over all its element's atoms, and its marks are the means around their 10% and 90% points. Its count includes its share of the bonds, so a formally empty shell has one too.", "What a shell has below the lowest energy that is counted, as in the 2s bands of N, O and F, is left out, so its count can be short.", "Energies are from the valence-band top, and states are counted down to −12 eV. A shell may have gaps between its marks, so its centre is a mean and needn't be a level. Weight in a distant band can pull a mark far out, and the centre too.", "The U lowers the filled states of the shell that it acts on and raises the empty ones, so these figures depend on its size.", "In reality the 5f states of Pu are much changed by spin–orbit coupling and by correlation, which are left out, so their figures are only a rough guide.", "The shares of the highest filled and the lowest empty state are means over any states that are degenerate with them. Those within 0.3 eV can differ, since a flatter band nearby can outweigh that state.", "The rest of the states lies in shells that aren't named, such as most elements' outer s, or in no orbital, as between the atoms. Most metals' empty p shells aren't projected on, so their neighbours' counts and shares take in part of that weight.", "The d shell of Pu is wide enough to take in part of the neighbours' states, so its weight in the filled states can be too high.", "The remaining notes are on the crystal's structure and ground state.", "Nearly all the compounds of Fr from which the hull is built are copies of like elements' compounds, so a missing competing phase is likelier than usual.", "r²SCAN+U can choose the wrong magnetic order, or give one to a crystal that really has none."], "caution": "The crystal's structure or ground state is in some doubt; see the notes after the results.", "structure": {"cell": {"a": 9.169, "c": 6.166}, "sites": [["Fr", "8c", 0.0969, 0.2971, 0], ["Pu", "2a", 0, 0, 0.4735], ["O", "2a", 0, 0, 0.1373], ["O", "8c", 0.0729, 0.2046, 0.5014]], "relaxed_in": "r²SCAN+U (U = 1 eV on Pu)", "starting_structure": "a guess, made by putting other elements into another crystal's structure, with its cell estimated from like compounds, by learned potentials and a fit to DFT's volumes"}, "values": {"filled_shells": {"Pu 6d": {"electrons_per_atom": 1.8, "centre_eV": -2.98, "lower_mark_eV": -6.3, "upper_mark_eV": -1.9}, "Pu 5f": {"electrons_per_atom": 4.7, "centre_eV": -1.84, "lower_mark_eV": -2.8, "upper_mark_eV": -0.4}, "O 2p": {"electrons_per_atom": 4.8, "centre_eV": -1.95, "lower_mark_eV": -3.3, "upper_mark_eV": -0.6}}, "shares_within_0.3_eV_of_the_valence_band_top_percent": {"Pu 5f": 50, "O 2p": 34, "Pu 6d": 5, "the rest": 10}, "shares_within_0.3_eV_of_the_conduction_band_bottom_percent": {"Pu 5f": 77, "O 2p": 19, "the rest": 4}, "shares_of_the_highest_filled_state_percent": {"Pu 5f": 50, "O 2p": 35, "Pu 6d": 5, "the rest": 10}, "shares_of_the_lowest_empty_state_percent": {"Pu 5f": 73, "O 2p": 22, "the rest": 5}}, "ground_state": {"method": "r²SCAN+U", "program": "dft", "energy_above_hull_meV_per_atom": 8, "magnetic_order": "antiferromagnetic"}, "notes_on_the_results": {"notes": ["The remaining notes are on the crystal's structure and ground state.", "The ground state's moments on plutonium are the spins alone, without the orbital moments that spin–orbit coupling brings. The real moments on plutonium, and their order, may be quite different, or they may vanish.", "The electrons with a U may settle in several states, and this is the lowest that a search found in this cell."]}, "run_times": {"this_property": ["r²SCAN+U single point with density of states (20 atoms, 48 k-points, 384-point k-mesh for the density of states, spin-polarised): 8.2 min on 16 vCPUs (Intel Xeon)."]}}